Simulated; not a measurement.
{"title": "Sb dissolved in OsAl", "series": ["Guests in OsAl, on the Al site", "Guests in OsAl, on the Os site", "Sb in intermetallic compounds, on a host atom's site"], "method": "Plane-wave PAW DFT in our DFT code, in a neutral periodic cell of the ideal crystal, of fixed size, at 0 K, with no zero-point energy or spin–orbit coupling. The learned potential PET-MAD-S 1.6 proposed starting structures, and gives none of the values. r²SCAN relaxed them with quicker settings: a 2×2×2 k-mesh, a smearing of 0.2 eV, coarser grids, larger cores for a host's late metals, and plane waves that fade out around 390 eV. r²SCAN's energies are single points at those structures, on a 5×5×5 mesh (interpolated from a coarser one) with that cutoff at 570 eV and a search for lower electronic and magnetic states, and are extrapolated from a smearing of 0.1 eV to none. PBEsol, RPBE and optB86b-vdW gave single points on the coarse mesh, with spin only where r²SCAN has moments and with those structures stretched to each one's own lattice, and take r²SCAN's correction for the mesh.", "definitions": "A solution energy is that of putting one guest atom in the crystal, and is positive where that costs energy. The guest comes from rhombohedral Sb. A removed host atom goes to a reservoir at either of two limits. Each is where the host meets that pure element (hexagonal close-packed Os; face-centred cubic Al) or, if that comes first, where the other element's vacancies cost nothing. Each method has its own limits, which are named as in r²SCAN. These are outer bounds, which ignore antisites, the host's other compounds and any that the guest would form. A relaxation volume is by how much the defect would swell a free crystal, from the cell's pressure. The strain energy is roughly what that swelling would take off the solution energy, and hasn't been taken off. A route's highest saddle includes the making of any vacancy, and so is its activation energy in equilibrium, along its easiest direction. Routes and sites that aren't listed aren't compared, and may be lower.", "known_errors": "These solution energies haven't been checked against measurements. In compounds, activation energies were on average 51% off the measured ones, and 9 of 10 were too high. That misses our mark for the values. In tests, a final mesh 1.6 times as dense moved 9 solution energies by 0.03 eV on average (0.9% of their size, and 0.06 eV at most). Cells of twice the size moved 15 solution energies by 0.05 eV on average (1.4% of their size, and 0.19 eV at most). VASP in our DFT code's place moved 9 solution energies by 0.01 eV on average (0.3% of their size, and 0.03 eV at most).", "doubts": ["Some of these results are doubtful; see the notes after them."], "host": {"name": "OsAl", "structure": "CsCl type", "space_group": "Pm-3m (221)", "r²SCAN lattice constants, Å": [2.998, 2.998, 2.998], "r²SCAN bulk modulus, GPa": 253, "supercell": "108 sites, at least 12.72 Å from their images", "formation energy, eV per atom": {"r²SCAN": -0.44, "PBEsol": -0.35, "RPBE": -0.36, "optB86b-vdW": -0.37}, "r²SCAN mean Bader charges, e": {"Os": -2.29, "Al": 2.29}, "r²SCAN chemical potentials, in eV from the pure elements'": {"Os-rich": {"Os": 0.0, "Al": -0.89}, "Al-rich": {"Os": -0.89, "Al": 0.0}}}, "sites": {"on the Os site": {"solution energy, eV": {"against pure Os": {"r²SCAN": 1.75, "PBEsol": 1.59, "RPBE": 1.78, "optB86b-vdW": 1.76}, "Os-rich": {"r²SCAN": 1.75, "PBEsol": 1.59, "RPBE": 1.78, "optB86b-vdW": 1.76}, "Al-rich": {"r²SCAN": 0.86, "PBEsol": 0.89, "RPBE": 1.05, "optB86b-vdW": 1.02}}, "agreement": "r²SCAN, PBEsol, RPBE and optB86b-vdW put its value against pure Os from 1.59 to 1.78 eV, a spread of 11% of r²SCAN's value.", "in r²SCAN": {"guest's nearest atoms' distances, Å": {"Al": [2.78, 2.78, 2.78, 2.78, 2.78, 2.78, 2.78, 2.78], "Os": [2.95, 2.96, 2.96, 2.96, 2.96, 2.97]}, "guest's Bader charge, e": -0.61, "guest's Bader volume, Å³": 20.9, "guest's moment, μB": 0.0, "relaxation volume, Å³": 8.8, "those distances in the perfect crystal, Å": {"Al": [2.6, 2.6, 2.6, 2.6, 2.6, 2.6, 2.6, 2.6], "Os": [3.0, 3.0, 3.0, 3.0, 3.0, 3.0]}, "guest's distance from the site, Å": 0.0, "largest move of a host atom, Å": 0.18, "strain energy of the fixed cell, eV": 0.04, "atoms around the guest (x y z from it, Å)": "Al 1.61 -1.61 1.60; Al -1.61 -1.61 1.60; Al -1.61 1.61 -1.60; Al -1.61 -1.61 -1.60; Al 1.61 -1.61 -1.60; Al 1.61 1.61 -1.60; Al -1.61 1.61 1.60; Al 1.61 1.61 1.60; Os 0.00 -2.95 0.00; Os 0.00 2.96 0.00; Os -2.96 0.00 0.00; Os 2.96 0.00 0.00; Os 0.00 0.00 -2.96; Os 0.00 0.00 2.97"}}, "on the Al site": {"solution energy, eV": {"against pure Al": {"r²SCAN": 1.88, "PBEsol": 1.67, "RPBE": 1.9, "optB86b-vdW": 1.9}, "Os-rich": {"r²SCAN": 0.99, "PBEsol": 0.96, "RPBE": 1.18, "optB86b-vdW": 1.17}, "Al-rich": {"r²SCAN": 1.88, "PBEsol": 1.67, "RPBE": 1.9, "optB86b-vdW": 1.9}}, "agreement": "r²SCAN, PBEsol, RPBE and optB86b-vdW put its value against pure Al from 1.67 to 1.90 eV, a spread of 12% of r²SCAN's value.", "in r²SCAN": {"guest's nearest atoms' distances, Å": {"Os": [2.63, 2.63, 2.63, 2.63, 2.63, 2.63, 2.63, 2.63], "Al": [3.05, 3.05, 3.05, 3.05, 3.05, 3.05]}, "guest's Bader charge, e": 0.72, "guest's Bader volume, Å³": 13.7, "guest's moment, μB": 0.0, "relaxation volume, Å³": 6.5, "those distances in the perfect crystal, Å": {"Os": [2.6, 2.6, 2.6, 2.6, 2.6, 2.6, 2.6, 2.6], "Al": [3.0, 3.0, 3.0, 3.0, 3.0, 3.0]}, "guest's distance from the site, Å": 0.0, "largest move of a host atom, Å": 0.05, "strain energy of the fixed cell, eV": 0.02, "atoms around the guest (x y z from it, Å)": "Os 1.52 -1.52 -1.52; Os -1.52 1.52 1.52; Os -1.52 -1.52 -1.52; Os 1.52 1.52 1.52; Os 1.52 -1.52 1.52; Os -1.52 1.52 -1.52; Os 1.52 1.52 -1.52; Os -1.52 -1.52 1.52; Al 0.00 0.00 3.05; Al 0.00 0.00 -3.05; Al 0.00 -3.05 0.00; Al 3.05 0.00 0.00; Al 0.00 3.05 0.00; Al -3.05 0.00 0.00"}}}, "compared": {"Os-rich": {"lowest of these sites": {"r²SCAN": "Al site", "PBEsol": "Al site", "RPBE": "Al site", "optB86b-vdW": "Al site"}, "each route's highest saddle over the guest on its lowest site, eV": {"by Os vacancies": {"r²SCAN": 5.06, "PBEsol": 4.97, "RPBE": 4.53, "optB86b-vdW": 4.71}, "by Al vacancies": {"r²SCAN": 5.97, "PBEsol": 5.89, "RPBE": 5.34, "optB86b-vdW": 5.54}}, "lowest of these routes": {"r²SCAN": "by Os vacancies", "PBEsol": "by Os vacancies", "RPBE": "by Os vacancies", "optB86b-vdW": "by Os vacancies"}}, "Al-rich": {"lowest of these sites": {"r²SCAN": "Os site", "PBEsol": "Os site", "RPBE": "Os site", "optB86b-vdW": "Os site"}, "each route's highest saddle over the guest on its lowest site, eV": {"by Os vacancies": {"r²SCAN": 3.42, "PBEsol": 3.63, "RPBE": 3.2, "optB86b-vdW": 3.38}, "by Al vacancies": {"r²SCAN": 7.86, "PBEsol": 7.37, "RPBE": 6.92, "optB86b-vdW": 7.15}}, "lowest of these routes": {"r²SCAN": "by Os vacancies", "PBEsol": "by Os vacancies", "RPBE": "by Os vacancies", "optB86b-vdW": "by Os vacancies"}}}, "notes_on_the_results": {"doubts": ["The route by Os vacancies has doubts, which its own record lists.", "The route by Al vacancies has doubts, which its own record lists."]}, "run_times": ["r²SCAN relaxation of the perfect supercell, in our DFT code (108 atoms): 31 s on 16 vCPUs (AMD EPYC).", "r²SCAN single points at the full cutoff, on the fine mesh with a search for lower electronic states, and on the coarse mesh, in our DFT code, 3 runs (108 atoms): 37 to 49 s each on one H100.", "single points in PBEsol, RPBE, optB86b-vdW, in our DFT code, 3 runs (108 atoms): 10 to 16 s each on one H100.", "relaxations of a reference crystal or molecule in each functional, in our DFT code, 8 runs (1 to 6 atoms): 6 to 62 s each on 8 vCPUs (AMD EPYC).", "a search for single sites' forms with the learned potential PET-MAD-S 1.6, which only proposes structures, 2 runs (108 atoms): 81 to 174 s each on 4 vCPUs (AMD EPYC).", "r²SCAN relaxations of one site, in our DFT code, 2 runs (108 atoms): 43 to 114 s each on 8 vCPUs (AMD EPYC 9755)."]}